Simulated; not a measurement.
{"formula": "Cu3Cr8SnS16", "space_group": "R3m", "property": "relaxed structure and formation energy", "method": {"name": "r²SCAN", "program": "dft", "known_error": "On magnetic metals in our tests, it missed measured formation enthalpies by 0.08 eV per atom and volumes by 2% on average. Its competing phases and elements may have used any of our builds. Put on one zero, their energies agreed within 0.13 meV per atom in nine of ten, but about one magnetic run in fifty ended in another state."}, "notes": ["A learned potential took the relaxation's first steps, and DFT finished it. No distortion of lower symmetry was looked for, except any that an order of spins or orbitals brings, so the crystal may be unstable against one.", "The values with spin–orbit coupling rest on a further run, with no atom moved and the spins started along c. All the others leave it out.", "The hull is built from a list of measured and predicted phases of these elements, in the same method. Most of those were relaxed by a learned potential and then loosely by DFT, which in a few left the potential's cell as it was.", "In our tests the cohesive energies of 22 transition metals missed by 0.4 eV per atom on average, and a compound carries its elements' errors in proportion.", "The states at the Fermi level are averaged over about 0.1 eV.", "A label such as Cu1 counts that element's sites, in the structure's order.", "Our list of phases has no other structure of this formula, so none was compared.", "Without a U, r²SCAN can turn an insulating sulfide or selenide with moments into a metal, as r²SCAN did GaV₄S₈ in our tests, though most such metals had no gap in HSE06 either.", "r²SCAN can give a metal moments that are too large, or that the real one lacks, and can choose the wrong order."], "caution": "Some of these results are doubtful; see the notes after them.", "structure": {"cell": {"a": 7.069, "c": 34.46}, "sites": [["Cu", "3a", 0, 0, 0], ["Cu", "3a", 0, 0, 0.1247], ["Cu", "3a", 0, 0, 0.5008], ["Cr", "3a", 0, 0, 0.3168], ["Cr", "3a", 0, 0, 0.8108], ["Cr", "9b", 0.1618, 0.8382, 0.8926], ["Cr", "9b", 0.1627, 0.8373, 0.3982], ["Sn", "3a", 0, 0, 0.6256], ["S", "3a", 0, 0, 0.1909], ["S", "3a", 0, 0, 0.4349], ["S", "3a", 0, 0, 0.6955], ["S", "3a", 0, 0, 0.9323], ["S", "9b", 0.1481, 0.8519, 0.2682], ["S", "9b", 0.1572, 0.8428, 0.7697], ["S", "9b", 0.1772, 0.8228, 0.0233], ["S", "9b", 0.1774, 0.8226, 0.5208]], "relaxed_in": "r²SCAN", "before_relaxation": {"source": "a guess, made by putting other elements into another crystal's structure, and relaxing or resizing it with learned potentials", "space_group": "R3m", "cell": {"a": 7.071, "c": 34.559}, "sites": [["Cu", "3a", 0, 0, 0], ["Cu", "3a", 0, 0, 0.1252], ["Cu", "3a", 0, 0, 0.5013], ["Cr", "3a", 0, 0, 0.3173], ["Cr", "3a", 0, 0, 0.8113], ["Cr", "9b", 0.1618, 0.8382, 0.8932], ["Cr", "9b", 0.1627, 0.8373, 0.3984], ["Sn", "3a", 0, 0, 0.6261], ["S", "3a", 0, 0, 0.1915], ["S", "3a", 0, 0, 0.4353], ["S", "3a", 0, 0, 0.6956], ["S", "3a", 0, 0, 0.9326], ["S", "9b", 0.1485, 0.8515, 0.2689], ["S", "9b", 0.1568, 0.8432, 0.77], ["S", "9b", 0.1771, 0.8229, 0.0236], ["S", "9b", 0.1776, 0.8224, 0.5213]]}}, "values": {"formation_energy_eV_per_atom": -0.898, "energy_above_hull_meV_per_atom": 0, "cohesive_energy_eV_per_atom": 4.12, "band_gap_eV": 0.0, "states_at_fermi_level_per_eV_per_atom": 0.25, "unenhanced_sommerfeld_coefficient_mJ_per_K2_per_mol_of_atoms": 0.59, "density_g_per_cm3": 4.14, "volume_Å3_per_atom": 17.75, "magnetic_order": "ferromagnetic", "kind_of_order_is_decided_in_this_method": false, "net_moment_μB_per_formula_unit": 22.98, "formation_energy_with_spin_orbit_eV_per_atom": -0.897, "band_gap_with_spin_orbit_eV": 0.0, "states_at_fermi_level_with_spin_orbit_per_eV_per_atom": 0.25, "dimensions_of_bonding": 3, "is_polar": true, "nearest_neighbours_Å": {"Cu–S": 2.27, "Cr–S": 2.35, "Sn–S": 2.41}, "neighbours": {"Cu1": "4 S (3 at 2.31 and 1 at 2.33 Å) [CuS₄ tetrahedron]", "Cu2 and Cu3": "4 S at 2.27 to 2.28 Å [CuS₄ tetrahedron]", "Cr1, Cr2, Cr3 and Cr4": "6 S at 2.35 to 2.47 Å [CrS₆ octahedron, angles 79 to 96°]", "Sn": "4 S at 2.41 Å [SnS₄ tetrahedron]", "S1, S2, S4, S6, S7 and S8": "1 Cu at 2.27 to 2.33 Å and 3 Cr at 2.35 to 2.42 Å", "S3 and S5": "1 Sn at 2.41 Å and 3 Cr at 2.43 to 2.47 Å"}, "shortest_distances_of_other_pairs_Å": {"Cr–Cr": 3.43}, "lowest_mixture_of_other_formulas": [{"formula": "CuCr2S4", "space_group": "Fd-3m", "share_of_atoms": 0.75, "formation_energy_eV_per_atom": -0.89, "structure_is_from": "the Materials Project"}, {"formula": "Cr2S3", "space_group": "R-3", "share_of_atoms": 0.179, "formation_energy_eV_per_atom": -1.044, "structure_is_from": "the Materials Project"}, {"formula": "SnS", "space_group": "Pnma", "share_of_atoms": 0.071, "formation_energy_eV_per_atom": -0.488, "structure_is_from": "the Materials Project"}], "energy_above_that_mixture_meV_per_atom": -9}, "notes_on_the_results": {"notes": ["Through its 4 S, each Cu shares corners with 12 Cr. Through its 6 S, each Cr shares edges with 6 Cr, and corners with 3 to 6 Cu and 0 to 3 Sn. Through its 4 S, Sn shares corners with 12 Cr.", "The formation energy is relative to fcc Cu, antiferromagnetic bcc Cr, grey Sn and orthorhombic S₈.", "The relaxed crystal is itself among the listed phases, one built by analogy with a form of Cu₃MnCr₈S₁₆.", "The magnetic order is undecided, since the lowest states are too close to rank with confidence."]}, "run_times": {"relaxation_and_ground_state": ["The learned potential PET-OMat, first guess at the structure, which DFT may not use (28 atoms): 17 s on 4 vCPUs (Intel Xeon).", "r²SCAN single point (28 atoms, 25 k-points, spin-polarised): 35 s on 4 vCPUs (AMD EPYC).", "r²SCAN single point, 29 runs: from 12 s (28 atoms, 108 k-points, light settings) to 97 s (56 atoms, 54 k-points, spin-polarised, light settings) on 16 vCPUs (AMD EPYC), summing to 17 min.", "r²SCAN relaxation, 4 runs (spin-polarised, 6 steps): from 48 s (28 atoms, 108 k-points) to 87 s (56 atoms, 49 k-points) on 16 vCPUs (AMD EPYC), summing to 4.2 min.", "r²SCAN single point with band energies, 2 runs (28 atoms, 196 k-points, spin-polarised): 54 s (bands at 12 k-points) and 98 s (bands at 68 k-points) on 16 vCPUs (AMD EPYC).", "r²SCAN single point with density of states (28 atoms, 32 k-points, 256-point k-mesh for the density of states, spin-polarised): 43 s on 16 vCPUs (AMD EPYC).", "r²SCAN+SOC single point with density of states (28 atoms, 32 k-points, 256-point k-mesh for the density of states): 81 s on 16 vCPUs (AMD EPYC).", "Together these used 7.0 vCPU-hours."]}}